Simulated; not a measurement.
{"formula": "MnPtRhO6", "space_group": "P-31c", "property": "electric field gradients and quadrupole couplings", "method": {"name": "r²SCAN", "program": "dft", "known_error": "In our tests on 74 crystals, none a known magnet or with a U, 83 quadrupole couplings lay typically 10% from the measured ones, but small ones can be far off, and in four salts with nearly degenerate d orbitals Fe's Mössbauer splittings were mostly 1.6 to 3 times too large."}, "notes": ["The gradients are for atoms at rest. Vzz is the tensor's principal value of largest size. A coupling is the size of eQVzz/h, for the isotope's tabulated quadrupole moment Q (Stone, IAEA, INDC(NDS)-0833, 2021).", "Spin–orbit coupling is left out, which can move the gradients at and beside Pt. In our tests it moved some heavy elements' by next to nothing, and Bi's in Bi₂Se₃ by over half.", "The remaining notes are on the crystal's structure and ground state.", "Without a U, r²SCAN can turn an insulating oxide or halide with moments into a metal.", "The magnetic orders were compared without spin–orbit coupling, which is strong on Rh, and can change which is lowest.", "r²SCAN can give a metal moments that are too large, or that the real one lacks, and can choose the wrong order."], "caution": "Some of these results are doubtful; see the notes after them.", "structure": {"cell": {"a": 4.975, "c": 8.348}, "sites": [["Mn", "2b", 0, 0, 0], ["Pt", "2c", "1/3", "2/3", 0.25], ["Rh", "2d", "2/3", "1/3", 0.25], ["O", "12i", 0.0019, 0.3331, 0.6197]], "relaxed_in": "r²SCAN", "starting_structure": "a calculated one from the Alexandria database"}, "values": {"sites": {"Mn": {"Vzz_1e21_V_per_m2": 0.24, "asymmetry": 0.0, "Vzz_axis": "along c", "isotope": "55Mn", "quadrupole_coupling_size_MHz": 1.94, "highest_NQR_line_MHz": 0.582}, "Pt": {"Vzz_1e21_V_per_m2": null}, "Rh": {"Vzz_1e21_V_per_m2": 6.14, "asymmetry": 0.0}, "O": {"Vzz_1e21_V_per_m2": -12.3, "asymmetry": 0.46, "isotope": "17O", "quadrupole_coupling_size_MHz": 7.64, "highest_NQR_line_MHz": 2.21}}}, "ground_state": {"method": "r²SCAN", "program": "dft", "energy_above_hull_meV_per_atom": 169, "magnetic_order": "ferrimagnetic"}, "notes_on_the_results": {"notes": ["In 10²¹ V/m², Vzz comes out as −0.4 (asymmetry 0.00) at Pt. That isn't given as a value, since it's what is left of large parts that cancel, on which our codes have disagreed.", "By Löwdin's projections, Mn's d orbitals hold 5.01 electrons, and dxy + dx²−y² − (dxz + dyz)/2 − dz² is −0.07, with z along the axis of Vzz. These counts move charge from anions to cations, so they compare only between sites with like neighbours, and to about 0.03 electron. A positive imbalance makes Vzz more positive, but uneven p orbitals, which aren't counted, often outweigh it.", "At Rh and O, a coarser mesh of k-points may change the gradient by up to a quarter, or by 0.04 × 10²¹ V/m² where it is small.", "The gradients are those of the magnetic state, whose order, uneven filling of the orbitals or slight distortion can give a site a gradient or an asymmetry that the structure's symmetry forbids. Where it makes a site's atoms differ, the largest is given. Vzz runs from +0.01 to +0.24 at Mn. An NQR line leaves out the hyperfine field of that order, which would split it.", "The remaining notes are on the crystal's structure and ground state.", "The Mn ions lie on a symmetry axis and, by a rough count from the net moment, may have their d level partly filled. Uniform strains that split it led to no clearly lower state, but no run started from a Jahn–Teller distortion that alternates from ion to ion. So r²SCAN could have missed a gap that needs such a distortion, or an order of the orbitals or charges."]}, "run_times": {"this_property": ["r²SCAN single point with electric field gradients, 2 runs (18 atoms, spin-polarised): 31 s (600 k-points) and 65 s (1,296 k-points) on 16 vCPUs (AMD EPYC).", "r²SCAN single point (18 atoms, 600 k-points, spin-polarised): 47 s on 16 vCPUs (AMD EPYC).", "Together these used 38 vCPU-minutes."]}}